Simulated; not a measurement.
{"formula": "Ti6Co7", "space_group": "R-3m", "property": "relaxed structure and formation energy", "method": {"name": "r²SCAN", "program": "dft", "known_error": "On magnetic metals in our tests, it missed measured formation enthalpies by 0.08 eV per atom and volumes by 2% on average. Its competing phases and elements may have used any of our builds. Put on one zero, their energies agreed within 0.13 meV per atom in nine of ten, but about one magnetic run in fifty ended in another state."}, "notes": ["A learned potential took the relaxation's first steps, and DFT finished it. No distortion of lower symmetry was looked for, except any that an order of spins or orbitals brings, so the crystal may be unstable against one.", "The hull is built from a list of measured and predicted phases of these elements, in the same method. Most of those were relaxed by a learned potential and then loosely by DFT, which in a few left the potential's cell as it was.", "In our tests the cohesive energies of 22 transition metals missed by 0.4 eV per atom on average, and a compound carries its elements' errors in proportion.", "The states at the Fermi level are averaged over about 0.1 eV.", "A label such as Ti1 counts that element's sites, in the structure's order.", "The formation energy is relative to ω-Ti (lower in r²SCAN than its usual form) and ferromagnetic fcc Co (lower in r²SCAN than its usual form).", "Our list of phases has no other structure of this formula, so none was compared.", "r²SCAN puts the magnetic metals Cr, Fe and Co too low in energy beside many of their compounds, so one that has been made can seem unstable, most of all where that element is among its competing phases. In our tests, the formation energies of CoSb, Co₂P, Zr₂Co, HfCo₂, FeGe, FeSi and Cr₃Si lay about 0.1 to 0.2 eV per atom above measured ones, but those of Pt's alloys with Cr or Fe (CrPt₃, FePt, FePt₃ and Fe₃Pt) lay about as far below.", "r²SCAN can give a metal moments that are too large, or that the real one lacks, and can choose the wrong order."], "values": {"formation_energy_eV_per_atom": -0.225, "energy_above_hull_meV_per_atom": 152, "cohesive_energy_eV_per_atom": 4.93, "band_gap_eV": 0.0, "states_at_fermi_level_per_eV_per_atom": 0.85, "unenhanced_sommerfeld_coefficient_mJ_per_K2_per_mol_of_atoms": 2.0, "density_g_per_cm3": 6.83, "volume_Å3_per_atom": 13.09, "magnetic_order": "ferrimagnetic", "kind_of_order_is_decided_in_this_method": true, "net_moment_μB_per_formula_unit": 5.91, "dimensions_of_bonding": 3, "is_polar": false, "nearest_neighbours_Å": {"Co–Co": 2.36, "Ti–Ti": 2.58, "Ti–Co": 2.62}, "neighbours": {"Ti1": "9 Ti (3 at 2.75, 3 at 3.03 and 3 at 3.04 Å) and 6 Co at 2.75 Å", "Ti2": "12 Co (3 at 2.67, 3 at 2.77 and 6 at 2.88 Å) and 4 Ti (1 at 2.71 and 3 at 2.83 Å)", "Ti3": "8 Ti at 2.58 to 3.04 Å and 6 Co at 2.62 Å", "Co1": "6 Co at 2.40 Å and 6 Ti at 2.77 Å [icosahedron]", "Co2": "5 Co (2 at 2.36 and 3 at 2.40 Å) and 7 Ti at 2.62 to 2.88 Å [icosahedron]"}, "lowest_mixture_of_other_formulas": [{"formula": "TiCo", "space_group": "Pm-3m", "share_of_atoms": 0.923, "formation_energy_eV_per_atom": -0.408, "structure_is_from": "the Materials Project"}, {"formula": "Co", "share_of_atoms": 0.077}], "energy_above_that_mixture_meV_per_atom": 152}, "structure": {"cell": {"a": 4.757, "c": 26.06}, "sites": [["Ti", "6c", 0, 0, 0.1665], ["Ti", "6c", 0, 0, 0.3464], ["Ti", "6c", 0, 0, 0.4504], ["Co", "3a", 0, 0, 0], ["Co", "18h", 0.1679, 0.8321, 0.9247]], "relaxed_in": "r²SCAN", "before_relaxation": {"source": "a calculated one from the Open Quantum Materials Database", "space_group": "R-3m", "cell": {"a": 4.769, "c": 25.372}, "sites": [["Ti", "6c", 0, 0, 0.1662], ["Ti", "6c", 0, 0, 0.3448], ["Ti", "6c", 0, 0, 0.4494], ["Co", "3a", 0, 0, 0], ["Co", "18h", 0.1666, 0.8334, 0.9242]]}}, "run_times": {"relaxation_and_ground_state": ["The learned potential PET-OMat, first guess at the structure, which DFT may not use (13 atoms): 10 s on 4 vCPUs (Intel Xeon).", "r²SCAN single point, 2 runs (13 atoms, spin-polarised): 26 s (64 k-points) and 58 s (242 k-points, light settings) on 4 vCPUs (Intel Xeon).", "r²SCAN single point, 2 runs (spin-polarised, light settings): 4.9 min (26 atoms, 128 k-points) and 6.6 min (13 atoms, 242 k-points) on 16 vCPUs.", "r²SCAN single point (13 atoms, 242 k-points, spin-polarised, light settings): 5.8 min on 32 vCPUs (AMD EPYC).", "r²SCAN relaxation (13 atoms, 256 k-points, spin-polarised, 8 steps): 37 s on 4 vCPUs (AMD EPYC 9R45).", "r²SCAN single point, 11 runs (13 atoms, 242 k-points, light settings): from 15 s to 80 s (spin-polarised) on 4 vCPUs, summing to 7.5 min.", "r²SCAN single point, 38 runs (spin-polarised): from 13 s to 70 s (both of those: 13 atoms, 242 k-points, light settings) on 16 vCPUs, summing to 21 min.", "r²SCAN single point, 2 runs (13 atoms, spin-polarised): 15 s (256 k-points, light settings) and 32 s (578 k-points) on 4 vCPUs (AMD EPYC).", "r²SCAN relaxation, 2 runs (spin-polarised): 28 s (26 atoms, 128 k-points, 5 steps) and 41 s (13 atoms, 256 k-points, 7 steps) on 16 vCPUs (AMD EPYC).", "r²SCAN single point with band energies (13 atoms, 578 k-points, bands at 154 k-points, spin-polarised): 4 s on one H100 GPU.", "Together these used 13 vCPU-hours and 4 s of an H100."]}}